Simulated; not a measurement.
{"formula": "Bi3TeSe2", "space_group": "P-3m1", "property": "orbital make-up of the electronic states", "method": {"name": "r²SCAN+rVV10, with Löwdin's projections of the states", "program": "our DFT code", "known_error": "In our tests on 61 crystals, our DFT code and VASP agreed within 0.05 eV on a centre and 1 point on a share nine times in ten, but another choice of orbitals often changes a share by 10 to 60% of itself, and typically moves a centre by 0.1 eV, or by 0.3 for an early metal's d and 0.7 for a metal's p."}, "notes": ["Our DFT code projects the states on free atoms' orbitals, made orthogonal by Löwdin's method, and our own script averages over energy, so counts and shares are approximate.", "A shell's centre is the mean energy of the middle 80% of its filled states, over all its element's atoms, and its marks are the means around their 10% and 90% points. Its count includes its share of the bonds, so a formally empty shell has one too.", "Energies are from the Fermi level, and states are counted down to −17 eV. A shell may have gaps between its marks, so its centre is a mean and needn't be a level. Weight in a distant band can pull a mark far out, and the centre too.", "Densities of states are of both spins, and are converged to about 5%, except beside narrow peaks and in dips. Those at the Fermi level are averaged over about 0.1 eV, so beside a steep edge they take in its tail.", "The rest of the states lies in shells that aren't named, such as most elements' outer s, or in no orbital, as between the atoms.", "These states are calculated without spin–orbit coupling, which would split Bi 6p, Se 4p and Te 5p."], "caution": "The crystal's structure or ground state is in some doubt; see the notes after the results.", "values": {"filled_shells": {"Bi 6s": {"electrons_per_atom": 1.9, "centre_eV": -11.03, "lower_mark_eV": -13.6, "upper_mark_eV": -5.4}, "Bi 6p": {"electrons_per_atom": 2.7, "centre_eV": null, "lower_mark_eV": null, "upper_mark_eV": -1.1}, "Te 5s": {"electrons_per_atom": 1.9, "centre_eV": -11.42, "lower_mark_eV": -13.0, "upper_mark_eV": -8.0}, "Te 5p": {"electrons_per_atom": 4.3, "centre_eV": -2.97, "lower_mark_eV": -5.6, "upper_mark_eV": -1.5}, "Se 4p": {"electrons_per_atom": 4.5, "centre_eV": -3.15, "lower_mark_eV": -5.8, "upper_mark_eV": -1.5}}, "states_at_the_fermi_level_per_eV_per_atom": 0.045, "mean_states_per_eV_per_atom_in_ranges_from_the_fermi_level": {"−1.5 to 0 eV": 0.32, "−0.3 to 0 eV": 0.087, "0 to 0.3 eV": 0.032, "0 to 1.5 eV": 0.45}, "shares_at_the_fermi_level_percent": {"Bi 6p": 74, "Se 4p": 6, "Te 5p": 6, "Te 5s": 4, "Bi 6s": 4, "the rest": 6}, "states_at_the_fermi_level_per_eV_per_atom_of_its_element": {"Bi 6s": 0.004, "Bi 6p": 0.066, "Te 5s": 0.011, "Te 5p": 0.015, "Se 4p": 0.008}}, "structure": {"cell": {"a": 4.277, "c": 24.01}, "sites": [["Bi", "2c", 0, 0, 0.1172], ["Bi", "2d", "1/3", "2/3", 0.2721], ["Bi", "2d", "1/3", "2/3", 0.5357], ["Te", "2c", 0, 0, 0.3465], ["Se", "2d", "1/3", "2/3", 0.056], ["Se", "2d", "1/3", "2/3", 0.8044]], "relaxed_in": "r²SCAN+rVV10", "starting_structure": "a calculated one from the Open Quantum Materials Database"}, "ground_state": {"method": "r²SCAN+rVV10", "program": "our DFT code", "energy_above_hull_meV_per_atom": 9, "magnetic_order": "none"}, "notes_on_the_results": {"notes": ["Part of Bi 6p lies far down, among the s bands, which pull its lower mark down to −9.4 eV, and can pull its centre too, which comes out at −3.58 eV, so neither is given as a value.", "Within 1.5 eV of the Fermi level the density of states, per eV and atom and averaged over about 0.1 eV, is highest (0.93) at −1.40 eV. Within 1.5 eV of the Fermi level it is lowest (0.032) at +0.10 eV.", "The remaining notes are on the crystal's structure and ground state.", "Another structure of this formula, one from OQMD in space group P-3m1 too but with its atoms arranged differently, lies 7 meV per atom below the crystal.", "The ground state's bands, in r²SCAN+rVV10, touch or overlap only slightly, and that functional can close a real gap."]}, "run_times": {"this_property": ["Our DFT code, r²SCAN+rVV10 single point with density of states (12 atoms, 300 k-points, 972-point k-mesh for the density of states): 33 s on 16 vCPUs (AMD EPYC)."]}}